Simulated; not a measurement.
{"property": "capture of carriers at a defect's level", "host": "4H-SiC", "formula": "SiC", "space_group": "P6_3mc", "defect": "Be on a site of Si next to Sc on a site of Si", "symbol": "Be_Si–Sc_Si", "level": "(-1/-2)", "lies_on": "the hexagonal site of Si and the quasi-cubic site of Si", "method": "Every value is calculated by DFT, and not measured, in our plane-wave PAW DFT code. Each is under its method's name: the screened hybrid HSE06; DD-r²SCAN, which is r²SCAN with a share of 1/ε∞ = 0.151 of unscreened exact exchange; the middle-range hybrid HISS; or plain r²SCAN, whose gap is too narrow. The cell has 160 sites, on r²SCAN's lattice, with a shifted 2×2×2 k-mesh and smooth cutoffs centred on 390 eV (HSE06, DD-r²SCAN, HISS and r²SCAN). Each charge's start came from a search of many sites, shapes and spins in r²SCAN and HSE06, on an earlier build. HSE06 relaxed those starts. To find two states that a downhill path joins, one charge's structure is then given the other charge and relaxed. Each method relaxed both states at those spins, and followed each along the line through the minima, with closed shells kept unpolarised. Lower electronic states were searched for at both minima's structures, and not at the other points. The points take a looser SCF tolerance than the default, which moved a test's energy by under 0.2 meV. Where the carrier leaves its orbital on the defect, the difference of the two curves is extended as a straight line. Levels have Kumagai and Oba's correction (Phys. Rev. B 89, 195205), and count from that method's own band edges. The ions beyond the cell are added, as a second vibration that a point charge displaces, to the relaxation energies, Huang–Rhys factors, light, barriers and cross-sections. Cross-sections follow Alkauskas, Yan and Van de Walle (Phys. Rev. B 90, 075202), on each method's anharmonic curves. All take HSE06's electron–phonon coupling with the bands within 26 meV of the edge, uncorrected for the cell's charge, and a point charge's Sommerfeld factor at HSE06's harmonic mean mass. That analysis is by our own code. There is no spin–orbit coupling, dispersion term, vibrational entropy or narrowing of the gap by vibrations.", "lab_check": {"result": "This kind missed most of the marks that were set before it was compared with measurements. Only its levels passed. The figures are HSE06's, mostly for Si, Ge and GaN, and no gate oxide or silicon nitride was checked.", "levels": "Passed in HSE06 and DD-r²SCAN, and missed in the other two. 55 of 57 were found, and missed by 0.13 eV on average (10% of the gap), and by up to 0.67. DD-r²SCAN's missed by 0.13, HISS's by 0.18 and r²SCAN's by 0.28. Differences within a host missed by 0.14 eV, which is 90% of their mean size, though those over 0.2 eV had the right sign in 93% of pairs. The only three in oxides (Ga₂O₃ and ZnO) were all about 0.4 eV too shallow (34 to 71% of their depth). HSE06's gaps of GaN and AlN are 8% too narrow, and the other hybrids' 5 to 16% too wide. Oxides' gaps may be further off.", "relaxation_energies": "Missed. 20 were too large by 0.17 eV on average (53% of the measured mean), as an offset and not a factor, and the other hybrids' were larger still. In GaN about 0.07 eV of that comes from how the measured ones are defined. Changes within a host were good to 28%, and those over 0.1 eV had the right sign in 96% of pairs. Ten phonon energies were 37% too low, largely as they leave out the ions beyond the cell.", "light": "Missed. All 16 energies were too low, by 0.45 eV on average (17%; DD-r²SCAN's missed by 12% and HISS's by 11%) and by up to 1.3 in ZnO, though changes over 0.2 eV within a host all had the right sign. Ten widths in GaN were within 11% on average, but their order was unreliable.", "cross_sections": "Missed badly. 30 of 44 got a value. The 16 that release under three times their relaxation energy were off by a median factor of 10, and by up to 10⁵. The other 14 were off by a median factor of about 6,000, and by up to 10¹⁰ or more, nearly all too low, as were all 7 at attractive centres.", "barriers": "Missed. The cross-sections' own had a value for only 11, which missed by 0.02 eV on average, or as much as their size. Of the 16 classical barriers on the curves, 8 were under 0.1 eV, and the rest were 0.12 to 2.3 eV. So a high barrier or a small cross-section here doesn't show that the real capture is slow."}, "known_error": "A random sample, of 69 levels of 25 defects, was repeated in HSE06 in a cell about twice as large, at one k-point. In gaps over 2 eV the levels moved by 0.3% of the gap on average, the relaxation energies by 1.5% of their mean and the barriers by 5% of theirs. In narrower gaps those were 1.3%, 7% and 27%, the last mostly in a few cases. Cross-sections typically moved under twofold, but at worst by over 10⁵ (in Ge). By the later, fuller set of those repeats, about one in nine distances between the minima, and one in seven Huang–Rhys factors, moved by 10% or more. Searching 26 crossings in all coordinates changed their barriers by about 20% of their mean, and lowered 5 by over 0.1 eV. In a small cell, VASP's HSE06 repeated 172 sums of the two relaxation energies to 0.3% of their mean in the wider gaps, and to 0.5% in the narrower. In one more it ended in another electronic state, and was 55% higher. A barrier that rests on an extended curve is rough. Searching 61 defects again, with three times the random moves, found a lower state at 7 of their 183 stable charges (4%).", "definitions": "Q is the mass-weighted distance along the straight line from the higher charge's minimum (x = 0) to the lower's (x = 1). A charge's relaxation energy is its energy at the other's structure above its own minimum. Its phonon energy is from the cell's curvature along Q about that minimum, and its Huang–Rhys factor counts the phonons in its relaxation. A barrier on the curves is the least classical energy at which the two states meet, with the carrier at its band's edge. Tunnelling or a crossing off the line can make a real activation energy far lower, and a repulsive centre's field adds to it. Marcus's is (released − λ)²/4λ, for the mean relaxation energy λ, where the two are within twofold. A capture is inverted if it releases more than the final charge's relaxation energy. Light's energies are vertical ones, between the level and that band's edge. They're given where they lie in the gap and both charges keep the carrier on the defect, and don't show that it glows. A width is at half height, for a Gaussian. It takes one vibration along the line for all those in the cell, and so is narrower than they would give wherever soft and stiff ones both take part. A cross-section is for direct capture by many phonons alone, into one final structure, and is the coefficient over √(3kT/m), with the density-of-states mass. It leaves out capture through excited or hydrogen-like states, other vibrations, Auger capture and light, so a real one can be far larger. The carrier is taken to be in its band, though many oxides trap holes by themselves. A host's atom between the sites, with an empty site beside it, has sometimes just swung aside by about 1 Å, with its bonds whole. A small v is a vacancy.", "notes_with_values_in_HSE06_unless_they_name_another_method": ["Some of these results are doubtful; see the notes after them."], "band_gap_eV": {"HSE06": 3.14, "DD-r²SCAN": 3.5, "HISS": 3.68, "r²SCAN": 2.61}, "level_above_valence_band_eV": {"HSE06": 0.85, "DD-r²SCAN": 1.01, "HISS": 1.15, "r²SCAN": 0.66}, "distance_between_the_minima_u½Å": {"HSE06": 1.01, "DD-r²SCAN": 1.16, "HISS": 1.4, "r²SCAN": 0.44}, "longest_move_of_an_atom_Å": {"HSE06": 0.18, "DD-r²SCAN": 0.22, "HISS": 0.27, "r²SCAN": 0.06}, "part_of_each_relaxation_energy_from_ions_beyond_the_cell_eV": 0.09, "states": [{"charge": -1, "net_spin_μB": 0, "structure_in_HSE06": "One Be lies on a 4-fold site of Si, with 4 C at 1.79 to 2.19 Å. One Sc lies on a 4-fold site of Si, with 5 C at 2.10 to 2.93 Å. Those two atoms are 2.99 Å apart.", "relaxation_energy_eV": {"HSE06": 0.23, "DD-r²SCAN": 0.29, "HISS": 0.53, "r²SCAN": 0.15}, "phonon_energy_meV": {"HSE06": 41, "DD-r²SCAN": 44, "HISS": 49, "r²SCAN": 54}, "Huang_Rhys_factor": {"HSE06": 4.2, "DD-r²SCAN": 5.2, "HISS": 9.8, "r²SCAN": 1.9}}, {"charge": -2, "net_spin_μB": 1, "structure_in_HSE06": "One Be lies on a 4-fold site of Si, with 4 C at 1.87 to 1.91 Å. One Sc lies 0.30 Å from a 4-fold site of Si, with 5 C at 2.10 to 2.80 Å. Those two atoms are 2.87 Å apart.", "relaxation_energy_eV": {"HSE06": 0.46, "DD-r²SCAN": 0.57, "HISS": 0.78, "r²SCAN": 0.17}, "phonon_energy_meV": {"HSE06": 63, "DD-r²SCAN": 64, "HISS": 65, "r²SCAN": 59}, "Huang_Rhys_factor": {"HSE06": 6.7, "DD-r²SCAN": 8.3, "HISS": 11.0, "r²SCAN": 2.1}}], "electron_capture": {"reaction": "Be_Si–Sc_Si(-1) + e⁻ → Be_Si–Sc_Si(-2)", "centre": "repulsive", "energy_released_eV": {"HSE06": 2.29, "DD-r²SCAN": 2.5, "HISS": 2.54, "r²SCAN": 1.95}, "barrier_rests_on_an_extended_curve_in": "HSE06, DD-r²SCAN and HISS", "barrier_on_the_curves_eV": {"HSE06": "1.2 to 1.8, by whether the extension is straight or follows the carrier's eigenvalue, whose 1.2 is usually the nearer", "DD-r²SCAN": "1.3 to 1.9, by whether the extension is straight or follows the carrier's eigenvalue, whose 1.3 is usually the nearer", "HISS": "1.0 to 1.4, by whether the extension is straight or follows the carrier's eigenvalue, whose 1.1 is usually the nearer", "r²SCAN": "over 2.5"}, "Marcus's_barrier_eV": {"HSE06": "over 2.5", "HISS": 1.35, "r²SCAN": "over 2.5"}, "emitted_light_eV": {"HSE06": 1.83, "DD-r²SCAN": 1.92, "HISS": 1.75, "r²SCAN": 1.78}, "its_width_at_0_K_eV": {"HSE06": 0.41, "DD-r²SCAN": 0.42, "HISS": 0.43, "r²SCAN": 0.3}, "absorbed_light_that_frees_the_carrier_eV": {"HSE06": 2.53, "DD-r²SCAN": 2.78, "HISS": 3.06, "r²SCAN": 2.1}, "direct_multiphonon_cross_section_at_300_K_cm²": {"r²SCAN": "under 1e-24"}, "in_HSE06": {"coupling_eV_per_u½Å": 0.016, "coupling_taken_at": "Be_Si–Sc_Si(-2)", "Sommerfeld_factor_at_300_K": 0.014}}, "hole_capture": {"reaction": "Be_Si–Sc_Si(-2) + h⁺ → Be_Si–Sc_Si(-1)", "centre": "attractive", "energy_released_eV": {"HSE06": 0.85, "DD-r²SCAN": 1.01, "HISS": 1.15, "r²SCAN": 0.66}, "barrier_rests_on_an_extended_curve_in": "DD-r²SCAN and HISS", "barrier_on_the_curves_eV": {"HSE06": "not found, as the level stops moving", "DD-r²SCAN": "0.7 to 1.1, by where the extension begins", "HISS": "0.1 to 0.6, by where the extension begins"}, "Marcus's_barrier_eV": {"HSE06": 0.18, "HISS": 0.09, "r²SCAN": 0.38}, "emitted_light_eV": {"HSE06": 0.61, "DD-r²SCAN": 0.72, "HISS": 0.62, "r²SCAN": 0.51}, "its_width_at_0_K_eV": {"HSE06": 0.27, "DD-r²SCAN": 0.27, "r²SCAN": 0.27}, "absorbed_light_that_frees_the_carrier_eV": {"HSE06": 1.31, "DD-r²SCAN": 1.58, "HISS": 1.93, "r²SCAN": 0.83}, "doubts_on_the_cross_section": "An attractive centre often captures much faster through its hydrogen-like states.", "direct_multiphonon_cross_section_at_300_K_cm²": {"r²SCAN": 7.6e-15}, "in_HSE06": {"coupling_eV_per_u½Å": 0.15, "coupling_taken_at": "Be_Si–Sc_Si(-1)", "Sommerfeld_factor_at_300_K": 27.0}}, "agreement_between_methods": {"the_level_lies": {"in the gap's lower half": "HSE06, DD-r²SCAN, HISS and r²SCAN"}, "the_electron's_capture_is": {"inverted": "HSE06, DD-r²SCAN, HISS and r²SCAN"}, "the_hole's_capture_is": {"inverted": "HSE06, DD-r²SCAN, HISS and r²SCAN"}, "range_of_λ_among_the_hybrids_as_percent_of_its_mean": 65}, "atoms_in_HSE06": {"orbital_that_takes_the_carrier": "By Löwdin's projections at x = 0.5 and one k-point, which can make like atoms differ, it has 32% on C7 (mostly p), 8% on C3 (mostly p), 7% on C2 (mostly p) and 6% on C1 (mostly p), and 9% on the half of the atoms that is furthest from the defect.", "bonds_and_near_distances_that_change_most_Å_from_-1_to_-2": ["C7–Be1 2.195 → 1.911", "C7–Sc1 2.933 → 2.797", "C1–Be1 1.793 → 1.873", "C2–Be1 1.812 → 1.871", "C3–Be1 1.813 → 1.871", "C6–Sc1 2.189 → 2.232"], "columns": "atom | place at x = 0, in Å from the defect's middle | move to x = 1, in Å | moments at x = 0 and 1, in μB | Bader charges likewise", "nearest_atoms": ["Be1 | 0.81 0.47 -1.16 | -0.15 -0.09 -0.04 | -0.02 0.02 | 1.64 1.65", "Sc1 | -0.81 -0.47 1.16 | -0.01 0.00 -0.06 | 0.11 0.13 | 1.79 1.79", "C1 | 0.97 0.56 0.62 | -0.01 -0.01 0.01 | 0.42 0.47 | -2.30 -2.29", "C2 | 2.17 -0.55 -1.79 | 0.01 0.01 0.01 | -0.03 0.03 | -2.84 -2.85", "C3 | 0.61 2.16 -1.79 | 0.01 0.00 0.01 | -0.03 0.03 | -2.83 -2.85", "C4 | -0.92 -2.51 0.68 | 0.00 -0.01 -0.01 | 0.00 0.01 | -2.75 -2.76", "C5 | -2.64 0.46 0.68 | -0.01 0.01 -0.01 | 0.00 0.01 | -2.75 -2.76", "C6 | -0.90 -0.52 3.35 | 0.00 0.00 -0.02 | 0.00 0.00 | -2.75 -2.77", "C7 | -1.01 -0.58 -1.76 | 0.07 0.04 0.07 | -0.37 0.02 | -2.42 -2.84", "Si1 | -0.91 -0.52 -3.65 | 0.00 0.00 0.07 | -0.03 0.00 | 2.85 2.83"]}, "curves_in_HSE06": {"columns": "x | Q in u½Å | the cell's energy in eV above its own minimum, of Be_Si–Sc_Si(-1) | of Be_Si–Sc_Si(-2). Brackets mark a point that the curve leaves out, as one charge's electrons are changing their state there or before it, and a dash one that wasn't obtained.", "points": ["-3.09 | -3.12 | 2.595 | (3.647)", "-2.30 | -2.32 | 1.403 | (2.318)", "-1.55 | -1.56 | 0.615 | (1.448)", "-0.88 | -0.89 | 0.186 | (0.934)", "0.00 | 0.00 | 0.000 | 0.371", "0.25 | 0.25 | 0.012 | 0.223", "0.50 | 0.51 | 0.043 | 0.106", "0.75 | 0.76 | 0.087 | 0.028", "1.00 | 1.01 | 0.145 | 0.000", "1.57 | 1.58 | 0.410 | 0.178", "2.01 | 2.04 | (0.868) | 0.648", "2.42 | 2.45 | – | 1.455", "2.80 | 2.83 | – | 2.668"]}, "host_crystal": {"primitive_cell_Å": ["3.0779 0.0000 0.0000", "-1.5390 2.6655 0.0000", "0.0000 0.0000 10.0772"], "supercell_matrix": [[0, 4, 0], [2, -1, -1], [-5, -2, 0]], "nearest_image_Å": 12.3, "means_over_directions_in_r²SCAN": {"optical_permittivity": 6.64, "static_permittivity": 10.0, "mean_longitudinal_optical_phonon_meV": 121}, "masses_of_one_band_and_valley_in_HSE06": {"electron": {"density_of_states": 0.35, "harmonic_mean": 0.34}, "hole": {"density_of_states": 1.6, "harmonic_mean": 0.68}}}, "notes_on_the_results": {"notes_with_values_in_HSE06_unless_they_name_another_method": ["This Be_Si–Sc_Si(-1) lies 0.44 eV above the lowest that was found at that charge, which lies on the quasi-cubic site of Si and the quasi-cubic site of Si. The level between the two charges' lowest states, which needs a change of site, is at 1.28 eV from the valence band's edge.", "Be_Si–Sc_Si(-1) has opposed moments, and may be a broken-symmetry stand-in for its true spin state.", "In HSE06 the level stops moving along the line before it reaches the valence band. An excited state, which an extended curve may follow, or other motions could still take it there, so this doesn't show that holes are captured slowly.", "In HSE06 the carrier moves to other atoms on the way to the valence band, and the curves follow it. Its first orbital might still reach the band.", "In HSE06, DD-r²SCAN and HISS Be_Si–Sc_Si(-2) changes its electronic state on the way to the conduction band, probably as its remaining hole hops to the carrier's atom. Its curve is extended from before that change.", "In HISS the range of the hole's barrier includes an extension from a point at which two orbitals seem to mix, which tends to be too high.", "In HISS the carrier changes its orbital on the defect between the minima. The curves keep to one orbital, so barriers beyond that change are less sure."]}, "run_times": ["HSE06 relaxation and search for lower electronic states in our DFT code, 4 runs (160 atoms): 25 to 64 s each on one H100.", "HSE06 in our DFT code: both charges' relaxations, the points of both curves, and the searches for lower electronic states (160 atoms): 221 s on one H100.", "HSE06 relaxation of the perfect supercell, and band edges in the primitive cell, in our DFT code (160 atoms): 12 s on one H200.", "HSE06 electron–phonon couplings with the band edges in our DFT code (160 atoms): 137 s on one H100.", "DD-r²SCAN in our DFT code: both charges' relaxations, the points of both curves, and the searches for lower electronic states (160 atoms): 242 s on one H100.", "DD-r²SCAN relaxation of the perfect supercell, and band edges in the primitive cell, in our DFT code (160 atoms): 15 s on one H100.", "HISS in our DFT code: both charges' relaxations, the points of both curves, and the searches for lower electronic states (160 atoms): 361 s on one H100.", "HISS relaxation of the perfect supercell, and band edges in the primitive cell, in our DFT code (160 atoms): 33 s on one H200.", "r²SCAN in our DFT code: both charges' relaxations, the points of both curves, and the searches for lower electronic states (160 atoms): 1,080 s on 32 vCPUs (AMD EPYC 9755).", "r²SCAN relaxation of the perfect supercell, and band edges in the primitive cell, in our DFT code (160 atoms): 17 s on 32 vCPUs (AMD EPYC)."]}